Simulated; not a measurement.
{"material": "amorphous SiO₂/largely crystalline HfO₂ with an oxide layer of Ce, at 3.6×10¹⁴ cations/cm²", "family": "thinner and thicker dipole layers between amorphous silica and largely crystalline hafnia", "design": {"dopant": "Ce", "codopant": null, "share": 50, "cations": 4}, "added_cations_1e14_per_cm2": {"Ce": 3.63}, "method": "Learned potentials made this structure. NEP89 quenched the two films, and PET-MAD relaxed them, and then, with every mass set to 25 u, melted the middle of the stack at 5000 K, held it at 3200 K for 4.5 ps, cooled it to 1400 K in 9 ps and then to 100 K, and relaxed it. r²SCAN at 500 eV (PAW, Γ point, dipole correction) then relaxed it for up to 12 steps, towards 0.12 eV/Å. Atoms tagged 0 stayed where the potentials put them, and those tagged 2 moved as one body. The undoped stacks' and crystalline oxides' values were calculated beforehand in the DFT code, with the same PAW files. A threshold shift is the vacuum step of a blank, which is the same stack with a layer of HfO₂, less this stack's. The blank's layer has as many cations as this one. What HSE06 adds to the blank is taken from a blank with eight. No cell was tested for whether bonds still join the silica to the hafnia.", "check_against_measurements": "At this dose the method failed its check. With La, Al and Y, mean shifts from the blank were 0.165 V off, where predicting no shift gives 0.166, though the three came out in the measured order. From the stack with no layer, which wasn't the check's zero, they were 0.05 V off. The measured values were interpolated or scaled from other doses, and the other elements and quantities are unchecked at this one. No measured shift was compared for Ce.", "limits": "There is no silicon channel, gate metal or fixed charge, and the layer was put at the interface by hand. The potentials have no explicit long-range electrostatics. PET-MAD's energies favour large dipoles more than r²SCAN's do, so it probably exaggerates differences between layers. The slab's free faces can set its gap. The melt's height is fixed by an assumed volume for each oxide, which the added thickness mostly repeats.", "note": "This is one small glass. Its step scatters from glass to glass by 0.6 to 1.2 V, depending on the layer, so only the mean of many is a prediction. A state's shares are as the DFT code divides it among the atoms, and another division would give other shares.", "zero_of_the_shifts": "The blank only adds HfO₂ to HfO₂, which should shift nothing, yet its vacuum step lies 0.21 ± 0.05 V from that of the stack with no layer, for an unknown cause. So the zero of these shifts is unsure by about that much, and those from the blank were mostly more negative than the measured ones.", "threshold_shift_of_all_cells_V": {"mean": -0.343, "standard_error": 0.061, "cells": 125, "mean_from_the_stack_with_no_layer": -0.133}, "r2SCAN": {"vacuum_step_hafnia_less_silica_eV": -0.636, "slab_gap_eV": 1.545, "highest_filled_state_shares": {"Si": 0.0, "O": 0.94, "Hf": 0.04, "Ce": 0.02}, "lowest_empty_state_shares": {"Si": 0.0, "O": 0.05, "Hf": 0.0, "Ce": 0.95}, "threshold_shift_V": -1.528, "largest_force_left_eV_per_angstrom": 0.761, "dopants": {"Ce": {"effective_coordination_number": 4.97, "oxygen_bond_angstrom": 2.213, "share_of_its_oxygens_on_Si": 0.19, "share_of_its_oxygens_on_Hf": 0.81}}, "Si_O_Si_bridges": 46, "oxygens_on_one_Si": 4, "O_O_bonds": 0}, "structure_from_the_learned_potentials": {"cell_angstrom": [10.5, 10.5, 28.0], "elements": "Si Si O O Si O Si O O O O O Si O O O Si O O O O Si O O Si O O O O O Si O O O O O O Si O O Si O O O Si O O O O O O Si O Si O O O Si O Si Si O Si Si Si Si Si O Si O Si O O O O Hf O Hf O O Hf O O Hf Hf Hf O Hf Hf O Hf O O O O O O O O Hf Hf O O O Hf Hf O Hf O O O O O Hf O O Hf Hf O O O Hf O O O O O Hf O O O Hf Hf O O O O Hf Hf Hf O O O O O O O O O Ce O O O Ce Ce Ce", "tags": "111011001010100101001111001110011000111011100111001000000111101000000110222122221111121121111222212122212212221121122211112111211122212211212121111111111111", "positions_angstrom": [[9.865, 7.213, 11.84], [9.98, 4.354, 11.44], [9.516, 7.43, 10.242], [8.092, 8.083, 7.88], [0.181, 2.73, 9.158], [8.686, 7.147, 12.899], [3.524, 4.917, 7.905], [3.116, 3.634, 6.961], [2.18, 9.228, 10.578], [4.098, 6.416, 5.414], [4.117, 3.209, 11.518], [0.769, 2.7, 5.984], [1.568, 9.482, 12.089], [2.774, 8.664, 6.384], [2.64, 6.227, 7.546], [7.664, 1.429, 9.81], [5.498, 5.743, 6.046], [10.184, 2.97, 12.304], [1.29, 6.825, 5.458], [4.812, 10.078, 5.978], [6.194, 6.092, 13.976], [4.439, 4.674, 10.869], [0.179, 5.706, 12.041], [3.766, 0.599, 10.92], [6.309, 0.128, 6.172], [5.06, 5.32, 7.552], [5.455, 8.166, 12.568], [4.234, 5.793, 12.056], [3.49, 4.786, 9.542], [6.863, 2.955, 7.615], [2.055, 2.389, 6.941], [5.2, 2.056, 9.404], [1.796, 4.356, 15.012], [10.346, 6.828, 7.799], [1.585, 2.335, 8.499], [8.13, 5.674, 8.893], [2.647, 9.413, 13.24], [7.365, 0.682, 11.226], [4.818, 8.729, 10.136], [6.619, 6.899, 5.99], [10.152, 1.422, 11.726], [10.262, 1.513, 10.119], [6.812, 7.009, 10.66], [3.594, 10.123, 8.413], [2.75, 7.057, 6.153], [8.396, 4.74, 11.3], [5.989, 4.619, 10.362], [7.122, 9.604, 11.054], [6.418, 1.572, 5.412], [9.166, 7.465, 5.558], [8.652, 0.933, 12.186], [3.431, 10.082, 6.806], [10.021, 4.987, 6.047], [7.791, 7.989, 6.272], [2.642, 0.963, 6.442], [6.151, 4.342, 5.438], [6.517, 0.387, 7.757], [4.955, 6.782, 13.264], [0.54, 8.225, 12.276], [3.584, 9.773, 9.986], [4.769, 1.843, 10.962], [9.66, 3.036, 7.968], [7.323, 5.512, 10.306], [9.029, 7.041, 8.719], [10.364, 6.546, 6.188], [6.956, 3.012, 5.982], [6.589, 1.735, 8.642], [8.534, 3.008, 5.585], [9.867, 3.431, 6.393], [0.236, 4.085, 10.04], [6.068, 8.372, 11.104], [7.341, 9.453, 5.719], [6.1, 7.462, 22.581], [8.492, 9.21, 20.574], [3.292, 0.461, 22.529], [5.83, 7.502, 17.348], [5.771, 2.211, 20.77], [9.909, 0.457, 21.059], [6.099, 0.462, 22.582], [3.243, 9.212, 20.572], [0.523, 7.423, 17.239], [1.564, 5.505, 17.412], [10.013, 9.259, 17.088], [3.129, 2.042, 18.436], [0.402, 4.1, 16.524], [7.244, 9.21, 22.159], [4.983, 0.175, 15.164], [8.312, 2.196, 18.452], [4.658, 7.461, 21.055], [3.766, 7.165, 14.292], [3.018, 9.132, 18.433], [0.756, 0.394, 12.212], [4.464, 7.468, 18.95], [5.771, 5.71, 20.769], [3.242, 2.212, 20.572], [0.85, 0.458, 22.585], [3.242, 5.714, 20.572], [7.08, 5.98, 16.669], [8.54, 3.962, 22.533], [8.339, 5.673, 18.473], [1.995, 5.708, 22.16], [6.099, 3.962, 22.583], [0.52, 9.21, 20.772], [4.428, 0.384, 18.86], [7.245, 5.71, 22.16], [1.995, 2.209, 22.16], [7.174, 7.449, 18.793], [7.244, 2.21, 22.16], [0.85, 3.959, 22.588], [3.29, 3.961, 22.528], [7.071, 3.953, 18.406], [9.67, 7.408, 18.894], [8.492, 2.212, 20.575], [3.3, 9.634, 15.131], [1.531, 2.638, 17.412], [3.292, 7.461, 22.531], [9.908, 7.459, 21.06], [4.659, 3.962, 21.055], [9.683, 0.591, 18.846], [7.064, 3.83, 14.896], [4.504, 2.145, 16.98], [3.182, 5.835, 18.484], [0.52, 5.709, 20.773], [7.102, 1.892, 16.636], [9.615, 2.418, 16.85], [4.485, 9.075, 16.98], [0.519, 2.209, 20.775], [5.72, 0.35, 17.059], [4.008, 3.961, 18.868], [0.402, 6.937, 15.119], [0.852, 7.459, 22.584], [1.996, 9.208, 22.159], [9.908, 3.958, 21.06], [7.174, 0.44, 18.668], [8.541, 7.461, 22.534], [8.541, 0.46, 22.532], [9.594, 3.993, 18.951], [8.404, 9.27, 18.418], [4.659, 0.462, 21.057], [0.447, 0.676, 16.891], [5.77, 9.212, 20.769], [7.042, 9.134, 16.842], [8.492, 5.713, 20.575], [2.148, 8.495, 16.564], [9.651, 4.141, 14.786], [9.79, 0.729, 15.038], [4.509, 5.868, 16.946], [9.582, 5.748, 16.874], [2.015, 0.475, 15.679], [8.467, 2.151, 14.808], [1.876, 7.516, 18.849], [6.073, 1.433, 11.86], [1.891, 0.293, 18.404], [5.718, 3.944, 16.69], [1.817, 6.081, 14.028], [8.256, 5.818, 14.718]]}, "structure_after_r2SCAN": {"cell_angstrom": [10.5, 10.5, 28.0], "elements": "Si Si O O Si O Si O O O O O Si O O O Si O O O O Si O O Si O O O O O Si O O O O O O Si O O Si O O O Si O O O O O O Si O Si O O O Si O Si Si O Si Si Si Si Si O Si O Si O O O O Hf O Hf O O Hf O O Hf Hf Hf O Hf Hf O Hf O O O O O O O O Hf Hf O O O Hf Hf O Hf O O O O O Hf O O Hf Hf O O O Hf O O O O O Hf O O O Hf Hf O O O O Hf Hf Hf O O O O O O O O O Ce O O O Ce Ce Ce", "tags": "111011001010100101001111001110011000111011100111001000000111101000000110222122221111121121111222212122212212221121122211112111211122212211212121111111111111", "positions_angstrom": [[9.782, 7.186, 11.831], [9.992, 4.357, 11.442], [9.502, 7.437, 10.226], [8.092, 8.083, 7.88], [0.185, 2.739, 9.159], [8.536, 7.096, 12.8], [3.524, 4.917, 7.905], [3.116, 3.634, 6.961], [2.097, 9.232, 10.483], [4.098, 6.416, 5.414], [4.124, 3.196, 11.525], [0.769, 2.7, 5.984], [1.481, 9.431, 11.994], [2.774, 8.664, 6.384], [2.64, 6.227, 7.546], [7.681, 1.445, 9.791], [5.498, 5.743, 6.046], [10.23, 2.956, 12.259], [1.29, 6.825, 5.458], [4.812, 10.078, 5.978], [6.125, 5.879, 13.683], [4.416, 4.658, 10.844], [0.123, 5.724, 12.062], [3.76, 0.57, 10.929], [6.309, 0.128, 6.172], [5.06, 5.32, 7.552], [5.485, 8.155, 12.532], [4.141, 5.852, 11.93], [3.469, 4.735, 9.519], [6.863, 2.955, 7.615], [2.055, 2.389, 6.941], [5.201, 2.033, 9.412], [1.503, 4.443, 14.746], [10.346, 6.828, 7.799], [1.585, 2.335, 8.499], [8.13, 5.674, 8.893], [2.599, 9.176, 13.079], [7.373, 0.668, 11.182], [4.771, 8.703, 10.126], [6.619, 6.899, 5.99], [10.174, 1.42, 11.706], [10.278, 1.5, 10.098], [6.778, 7.001, 10.58], [3.594, 10.123, 8.413], [2.75, 7.057, 6.153], [8.387, 4.692, 11.272], [5.974, 4.602, 10.356], [7.11, 9.599, 10.979], [6.418, 1.572, 5.412], [9.166, 7.465, 5.558], [8.665, 0.912, 12.136], [3.431, 10.082, 6.806], [10.021, 4.987, 6.047], [7.791, 7.989, 6.272], [2.642, 0.963, 6.442], [6.151, 4.342, 5.438], [6.517, 0.387, 7.757], [4.922, 6.751, 13.131], [0.386, 8.269, 12.268], [3.549, 9.758, 9.978], [4.763, 1.822, 10.968], [9.66, 3.036, 7.968], [7.31, 5.494, 10.294], [9.029, 7.041, 8.719], [10.364, 6.546, 6.188], [6.956, 3.012, 5.982], [6.589, 1.735, 8.642], [8.534, 3.008, 5.585], [9.867, 3.431, 6.393], [0.242, 4.102, 10.031], [6.059, 8.362, 11.052], [7.341, 9.453, 5.719], [5.737, 7.252, 22.425], [8.129, 9.001, 20.418], [2.929, 0.252, 22.373], [5.508, 7.295, 17.198], [5.408, 2.002, 20.614], [9.546, 0.248, 20.903], [5.736, 0.252, 22.426], [2.879, 9.003, 20.416], [0.104, 7.157, 17.076], [1.251, 5.278, 17.214], [9.753, 9.029, 16.96], [2.803, 1.841, 18.264], [0.171, 3.886, 16.218], [6.88, 9.001, 22.003], [4.838, -0.022, 15.025], [8.014, 2.019, 18.293], [4.295, 7.252, 20.899], [3.89, 7.191, 14.3], [2.671, 8.948, 18.321], [0.781, 0.389, 12.2], [4.099, 7.267, 18.789], [5.408, 5.501, 20.613], [2.879, 2.003, 20.416], [0.487, 0.249, 22.429], [2.879, 5.505, 20.416], [6.779, 5.829, 16.488], [8.177, 3.753, 22.377], [7.973, 5.436, 18.324], [1.632, 5.499, 22.004], [5.736, 3.753, 22.427], [0.157, 9.0, 20.616], [4.08, 0.193, 18.729], [6.882, 5.501, 22.004], [1.632, 2.0, 22.004], [6.801, 7.229, 18.663], [6.881, 2.001, 22.004], [0.487, 3.75, 22.432], [2.927, 3.752, 22.372], [6.712, 3.751, 18.206], [9.297, 7.183, 18.724], [8.129, 2.003, 20.419], [3.223, 9.387, 14.971], [1.274, 2.39, 17.082], [2.928, 7.252, 22.375], [9.544, 7.25, 20.904], [4.296, 3.753, 20.899], [9.347, 0.384, 18.654], [6.768, 3.628, 14.78], [4.208, 1.931, 16.846], [2.846, 5.629, 18.314], [0.156, 5.5, 20.617], [6.808, 1.677, 16.493], [9.316, 2.248, 16.69], [4.129, 8.904, 16.867], [0.156, 2.0, 20.619], [5.426, 0.176, 16.971], [3.61, 3.752, 18.702], [-0.236, 6.733, 14.986], [0.488, 7.25, 22.428], [1.633, 8.998, 22.003], [9.544, 3.749, 20.904], [6.846, 0.232, 18.535], [8.178, 7.252, 22.378], [8.178, 0.25, 22.376], [9.201, 3.756, 18.842], [8.081, 9.068, 18.272], [4.296, 0.253, 20.901], [0.134, 0.469, 16.715], [5.407, 9.003, 20.613], [6.723, 8.92, 16.717], [8.129, 5.504, 20.419], [1.904, 7.818, 16.056], [9.344, 3.875, 14.596], [9.567, 0.524, 14.908], [4.186, 5.643, 16.798], [9.282, 5.42, 16.777], [1.805, 0.022, 15.665], [8.153, 1.928, 14.688], [1.51, 7.361, 18.601], [6.088, 1.41, 11.851], [1.545, 0.076, 18.283], [5.422, 3.749, 16.457], [1.709, 6.404, 14.356], [8.101, 5.676, 14.556]]}, "run_times": ["melt and quench of 2 cells with the learned potential PET-MAD, 64 runs (156 atoms): 2,606 to 5,207 s each on 4 vCPUs (AMD EPYC, Intel Xeon).", "r²SCAN relaxation, 128 runs (156 atoms): 310 to 4,120 s each on 16 vCPUs (AMD EPYC, Intel Xeon).", "HSE06 single point, 4 runs (156 atoms): 414 to 1,351 s each on 16 vCPUs (AMD EPYC)."]}